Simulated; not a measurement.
{"formula": "Ti5CuZn2", "space_group": "I4/mmm", "property": "Bader charges", "method": {"name": "r²SCAN, with Bader's analysis of the density", "program": "our DFT code", "known_error": "In our tests on over 100 crystals, our DFT code's and VASP's mean charges of an element differed by 0.01 e in the median, and by about 0.3 e at most, in perchlorates, where our DFT code's match a calculation with all the electrons."}, "notes": ["Sites are numbered by element in the order of the structure's list, and are given only where an element's atoms differ by 0.05 e or more.", "A Bader charge is not an oxidation state: in a salt it's usually smaller, and in an alloy it also counts how the atoms share the space.", "Our own script averages the atoms' charges, and gives any maximum of the density on a bond between two like atoms of a non-metal or metalloid to those atoms.", "Electrons between the atoms, as in an electride, count as an atom's unless the density has a maximum there.", "The remaining notes are on the crystal's structure and ground state.", "r²SCAN can give a metal moments that are too large, or that the real one lacks, and can choose the wrong order."], "structure": {"cell": {"a": 3.928, "c": 16.167}, "sites": [["Ti", "2a", 0, 0, 0], ["Ti", "8g", 0, 0.5, 0.1275], ["Cu", "2b", 0, 0, 0.5], ["Zn", "4e", 0, 0, 0.2512]], "relaxed_in": "r²SCAN", "starting_structure": "a calculated one from the Alexandria database"}, "values": {"mean_charges_e": {"Ti": 0.75, "Cu": -1.75, "Zn": -0.99}, "charges_of_unlike_sites_e": {"Ti1": 0.56, "Ti2": 0.79}, "mean_basin_volumes_Å3": {"Ti": 13.3, "Cu": 21.2, "Zn": 18.4}}, "ground_state": {"method": "r²SCAN", "program": "our DFT code", "energy_above_hull_meV_per_atom": 72, "magnetic_order": "antiferromagnetic"}, "run_times": {"this_property": ["Our DFT code, r²SCAN single point with Bader charges (16 atoms, 392 k-points, spin-polarised): 35 s on 16 vCPUs (Intel Xeon)."]}}